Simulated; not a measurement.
{"formula": "LaY2Te3", "space_group": "Immm", "property": "electric field gradients and quadrupole couplings", "method": {"name": "r²SCAN+rVV10", "program": "dft", "known_error": "In our tests on 74 crystals, 83 quadrupole couplings of various elements lay typically 10% from the measured ones, and within 25% four times in five, though small ones can be far off."}, "notes": ["The gradients are for atoms at rest. Vzz is the tensor's principal value of largest size. A coupling is the size of eQVzz/h, for the isotope's tabulated quadrupole moment Q (Stone, IAEA, INDC(NDS)-0833, 2021). A site's number counts its element's sites in the structure's order.", "Spin–orbit coupling is left out, which can move the gradients at and beside Te. In our tests it moved some heavy elements' by next to nothing, and Bi's in Bi₂Se₃ by over half."], "caution": "Some of these results are doubtful; see the notes after them.", "values": {"sites": {"La": {"Vzz_1e21_V_per_m2": -5.07, "asymmetry": 0.03, "Vzz_axis": "along b (towards a neighbouring Te)", "isotope": "139La", "quadrupole_coupling_size_MHz": 25.3, "highest_NQR_line_MHz": 5.41}, "Y": {"Vzz_1e21_V_per_m2": 1.38, "asymmetry": 0.15}, "Te1": {"Vzz_1e21_V_per_m2": -5.37, "asymmetry": 0.42}, "Te2": {"Vzz_1e21_V_per_m2": 2.58, "asymmetry": 0.56}}}, "structure": {"cell": {"a": 4.401, "b": 6.25, "c": 13.319}, "sites": [["La", "2a", 0, 0, 0], ["Y", "4i", 0, 0, 0.343], ["Te", "2d", 0.5, 0, 0.5], ["Te", "4j", 0.5, 0, 0.1786]], "relaxed_in": "r²SCAN+rVV10", "starting_structure": "a calculated one from the Alexandria database"}, "ground_state": {"method": "r²SCAN+rVV10", "program": "dft", "energy_above_hull_meV_per_atom": 31, "magnetic_order": "none"}, "notes_on_the_results": {"notes": ["At Y, Te1 and Te2, a coarser mesh of k-points may change the gradient by up to a quarter, or by 0.04 × 10²¹ V/m² where it is small.", "The remaining notes are on the crystal's structure and ground state.", "Another structure of this formula, one from OQMD in space group P-3m1, lies 11 meV per atom below the crystal."]}, "run_times": {"this_property": ["r²SCAN+rVV10 single point with electric field gradients, 2 runs (6 atoms): 14 s (1,080 k-points) and 27 s (2,560 k-points) on 16 vCPUs (Intel Xeon)."]}}